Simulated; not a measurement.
{"formula": "ScRu2Ga2", "space_group": "P4/mbm", "property": "plasma frequency and Fermi velocity", "method": {"name": "r²SCAN", "program": "The DFT code and BoltzTraP2 26.3.1", "known_error": "In our tests on 28 metals, its plasma frequencies missed the measured ones by 13% in the median and were mostly too high, most of all in the magnets Fe and FeSn, at 1.7 and 2.6 times the measured."}, "notes": ["BoltzTraP2 interpolated the bands from 150 irreducible k-points. The sums over the Fermi surface are at 300 K, without spin–orbit coupling. The plasma frequency is Drude's, unscreened. All electrons are taken to have one mean free path λ, which isn't calculated. Correlations that make electrons heavier are left out."], "structure": {"cell": {"a": 7.075, "c": 3.022}, "sites": [["Sc", "2a", 0, 0, 0], ["Ru", "4h", 0.1676, 0.6676, 0.5], ["Ga", "4g", 0.3709, 0.8709, 0]], "relaxed_in": "r²SCAN", "starting_structure": "a calculated one from the Open Quantum Materials Database"}, "values": {"plasma_frequency_eV": 3.35, "rms_fermi_velocity_1e5_m_per_s": 4.49, "resistivity_times_mean_free_path_1e-16_ohm_m2": 21.0, "lowest_plasma_frequency_eV": 3.3, "highest_plasma_frequency_eV": 3.45, "resistivity_times_mean_free_path_along_best_axis_1e-16_ohm_m2": 18.8, "resistivity_times_mean_free_path_along_worst_axis_1e-16_ohm_m2": 22.4}, "ground_state": {"method": "r²SCAN", "program": "dft", "energy_above_hull_meV_per_atom": 18, "magnetic_order": "none"}, "notes_on_the_results": {"notes": ["The plasma frequency is 3.30 eV in the ab plane and 3.45 along c, with a root mean square of 3.35. On their own k-mesh, these sums have 0.32 states per eV and atom at the Fermi level.", "The resistivity times λ is 22.4 × 10⁻¹⁶ Ω m² in the ab plane and 18.8 along c, with a harmonic mean of 21.0."]}, "run_times": {"this_property": ["r²SCAN single point with band energies (10 atoms, 288 k-points, bands at 66 k-points): 19 s on 4 vCPUs (AMD EPYC).", "r²SCAN single point with band energies, 2 runs (10 atoms, 288 k-points): 7 s (bands at 150 k-points) and 14 s (bands at 320 k-points) on 16 vCPUs (AMD EPYC).", "BoltzTraP2, band interpolation and Boltzmann transport, 2 runs (10 atoms, 7 bands): 4 s (66 irreducible k-points) and 4 s (150 irreducible k-points) on 4 vCPUs (AMD EPYC).", "Together these used 7.4 vCPU-minutes."]}}